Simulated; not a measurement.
{"material": "amorphous Ti₀.₈Be₀.₂O₁.₁N₀.₄₇ on GaN", "family": "amorphous insulators on GaN and silicon carbide", "design": {"channel": "GaN", "host": "Ti", "guest": "Be", "share": 0.2, "nitrogen": 0.3}, "what": "one periodic stack of amorphous Ti₀.₈Be₀.₂O₁.₁N₀.₄₇ and GaN(0001), with two interfaces", "formula": "Be9Ga120Ti37H18N144O56", "method": "Quenched from the melt with the learned potential PET-MAD, and partly relaxed in r²SCAN with the channel's inner planes held. The barriers use this stack's line-up, HSE06 edges for the channel, and dielectric-dependent PBE0 edges for the vibrating glass. The channel is two mirrored halves, whose backs are capped with hydrogen and face each other across a gap.", "check_against_measurements": {"summary": "Barriers for holes were compared with 18 photoemission values from three groups, mostly of simple oxides on GaN. A change of insulator within one group's values was 0.63 eV off, against 1.03 eV for predicting no change, but among the metal oxides alone it was hardly better than predicting no change. Barriers for electrons failed the same check (1.6 eV off, no better than no change), and oxynitrides, the interface's own dipole and the other properties are unchecked.", "properties": {"barrier for holes": {"bar": "missed, with an error in a change of 0.63 eV, where 0.5 was allowed and predicting no change gives 1.03", "least_change_taken_as_resolved": "0.65 eV"}}, "failed": {"barrier for electrons": "an error in a change of 1.63 eV, against a bar of 0.50 and 1.60 for predicting no change"}}, "known_limit": "Against 12 measured cases on GaN and SiC, ten of this method's conduction edges were within about 0.8 eV, as often high as low. MgO's was about 3 eV too low, and that of an oxide of Al and Ti 1.5 eV too high. So a change in the barrier for electrons between insulators was no better than predicting none.", "caveats": ["By our own rule, a cell is partly crystallised if its cations' strongest Bragg peak is over half a perfect crystal's. Glassy ones have 0.15 to 0.4 of it, and some lie between.", "The hybrid's gaps of these glasses can miss those of real films by about 2 eV either way. Silica's is 9.9 eV against a measured 8.9 (Afanas'ev and Stesmans, 2000), and MgO's barriers on GaN are 2.3 eV for holes and 0.1 for electrons, against a measured 1.2 and 2.8 (Supardan and colleagues, 2019)."], "against_photoemission": "This very pair wasn't compared. In the check's TiO₂ on GaN, the insulator's conduction edge over the channel's valence edge is 0.53 eV above one group's measured value, and the barrier for holes is 0.34 eV above one group's measured value. Nitrogen moves the valence edge, and this design may miss by another amount.", "quench_ps": 13.8, "partly_crystallised": false, "strongest_bragg_peak_of_the_cations": 0.152, "barriers_ev": {"electrons": 0.609, "holes": -0.527}, "r2scan_gap_at_one_k_point_ev": 1.898, "largest_force_left_ev_angstrom": 0.103, "structure_from_learned_potential": {"lattice_angstrom": [[9.567, 5.524, 0.0], [-9.567, 5.524, 0.0], [0.0, 0.0, 45.055]], "sites_fractional": [["Ga", 0.0029, 0.4947, 0.6228], ["Ga", 0.1734, 0.8339, 0.6235], ["Ga", 0.007, 0.0034, 0.6236], ["Ga", 0.1668, 0.332, 0.6222], ["Ga", 0.3321, 0.6635, 0.6217], ["Ga", 0.3397, 0.1728, 0.6185], ["Ga", 0.5044, 0.5027, 0.6238], ["Ga", 0.6698, 0.8365, 0.6235], ["Ga", 0.5024, 0.0051, 0.6213], ["Ga", 0.6741, 0.338, 0.6207], ["Ga", 0.8456, 0.6656, 0.6221], ["Ga", 0.8323, 0.1663, 0.6258], ["N", 0.1685, 0.6661, 0.608], ["N", 0.3342, 0.0011, 0.6079], ["N", 0.1691, 0.1684, 0.6074], ["N", 0.3368, 0.4987, 0.6085], ["N", 0.5007, 0.834, 0.6094], ["N", 0.5076, 0.3405, 0.6069], ["N", 0.6747, 0.6701, 0.6108], ["N", 0.8369, 0.0014, 0.6102], ["N", 0.6705, 0.1674, 0.6079], ["N", 0.8409, 0.4999, 0.6067], ["N", 0.0076, 0.8375, 0.6092], ["N", 0.9982, 0.3264, 0.6083], ["Ga", 0.1663, 0.6663, 0.565], ["Ga", 0.3328, 0.9993, 0.5645], ["Ga", 0.1661, 0.1669, 0.5645], ["Ga", 0.3338, 0.4992, 0.5651], ["Ga", 0.5, 0.8332, 0.5653], ["Ga", 0.5016, 0.3352, 0.5643], ["Ga", 0.6677, 0.6669, 0.5659], ["Ga", 0.8342, 0.0011, 0.566], ["Ga", 0.6681, 0.1671, 0.5649], ["Ga", 0.8346, 0.4999, 0.5643], ["Ga", 0.0014, 0.8344, 0.5655], ["Ga", 0.9991, 0.332, 0.5653], ["N", 0.0, 0.5, 0.5509], ["N", 0.1667, 0.8333, 0.5509], ["N", 0.0, 0.0, 0.5509], ["N", 0.1667, 0.3333, 0.5509], ["N", 0.3333, 0.6667, 0.5509], ["N", 0.3333, 0.1667, 0.5509], ["N", 0.5, 0.5, 0.5509], ["N", 0.6667, 0.8333, 0.5509], ["N", 0.5, 0.0, 0.5509], ["N", 0.6667, 0.3333, 0.5509], ["N", 0.8333, 0.6667, 0.5509], ["N", 0.8333, 0.1667, 0.5509], ["Ga", 0.0, 0.5, 0.5075], ["Ga", 0.1667, 0.8333, 0.5075], ["Ga", 0.0, 0.0, 0.5075], ["Ga", 0.1667, 0.3333, 0.5075], ["Ga", 0.3333, 0.6667, 0.5075], ["Ga", 0.3333, 0.1667, 0.5075], ["Ga", 0.5, 0.5, 0.5075], ["Ga", 0.6667, 0.8333, 0.5075], ["Ga", 0.5, 0.0, 0.5075], ["Ga", 0.6667, 0.3333, 0.5075], ["Ga", 0.8333, 0.6667, 0.5075], ["Ga", 0.8333, 0.1667, 0.5075], ["N", 0.1667, 0.6667, 0.4932], ["N", 0.3333, 1.0, 0.4932], ["N", 0.1667, 0.1667, 0.4932], ["N", 0.3333, 0.5, 0.4932], ["N", 0.5, 0.8333, 0.4932], ["N", 0.5, 0.3333, 0.4932], ["N", 0.6667, 0.6667, 0.4932], ["N", 0.8333, 1.0, 0.4932], ["N", 0.6667, 0.1667, 0.4932], ["N", 0.8333, 0.5, 0.4932], ["N", 0.0, 0.8333, 0.4932], ["N", 1.0, 0.3333, 0.4932], ["Ga", 0.1667, 0.6667, 0.4498], ["Ga", 0.3333, 1.0, 0.4498], ["Ga", 0.1667, 0.1667, 0.4498], ["Ga", 0.3333, 0.5, 0.4498], ["Ga", 0.5, 0.8333, 0.4498], ["Ga", 0.5, 0.3333, 0.4498], ["Ga", 0.6667, 0.6667, 0.4498], ["Ga", 0.8333, 1.0, 0.4498], ["Ga", 0.6667, 0.1667, 0.4498], ["Ga", 0.8333, 0.5, 0.4498], ["Ga", 0.0, 0.8333, 0.4498], ["Ga", 1.0, 0.3333, 0.4498], ["N", 0.0, 0.5, 0.4356], ["N", 0.1667, 0.8333, 0.4356], ["N", 0.0, 0.0, 0.4356], ["N", 0.1667, 0.3333, 0.4356], ["N", 0.3333, 0.6667, 0.4356], ["N", 0.3333, 0.1667, 0.4356], ["N", 0.5, 0.5, 0.4356], ["N", 0.6667, 0.8333, 0.4356], ["N", 0.5, 0.0, 0.4356], ["N", 0.6667, 0.3333, 0.4356], ["N", 0.8333, 0.6667, 0.4356], ["N", 0.8333, 0.1667, 0.4356], ["Ga", 0.0, 0.5, 0.3922], ["Ga", 0.1667, 0.8333, 0.3922], ["Ga", 0.0, 0.0, 0.3922], ["Ga", 0.1667, 0.3333, 0.3922], ["Ga", 0.3333, 0.6667, 0.3922], ["Ga", 0.3333, 0.1667, 0.3922], ["Ga", 0.5, 0.5, 0.3922], ["Ga", 0.6667, 0.8333, 0.3922], ["Ga", 0.5, 0.0, 0.3922], ["Ga", 0.6667, 0.3333, 0.3922], ["Ga", 0.8333, 0.6667, 0.3922], ["Ga", 0.8333, 0.1667, 0.3922], ["N", 0.1667, 0.6667, 0.378], ["N", 0.3333, 1.0, 0.378], ["N", 0.1667, 0.1667, 0.378], ["N", 0.3333, 0.5, 0.378], ["N", 0.5, 0.8333, 0.378], ["N", 0.5, 0.3333, 0.378], ["N", 0.6667, 0.6667, 0.378], ["N", 0.8333, 1.0, 0.378], ["N", 0.6667, 0.1667, 0.378], ["N", 0.8333, 0.5, 0.378], ["N", 0.0, 0.8333, 0.378], ["N", 1.0, 0.3333, 0.378], ["H", 0.3333, 1.0, 0.3553], ["H", 0.1667, 0.1667, 0.3553], ["H", 0.3333, 0.5, 0.3553], ["H", 0.5, 0.8333, 0.3553], ["H", 0.6667, 0.6667, 0.3553], ["H", 0.6667, 0.1667, 0.3553], ["H", 0.8333, 0.5, 0.3553], ["H", 0.0, 0.8333, 0.3553], ["H", 1.0, 0.3333, 0.3553], ["Ga", 0.9892, 0.4911, 0.9975], ["Ga", 0.1626, 0.8317, 0.0072], ["Ga", 0.9939, 0.995, 0.0001], ["Ga", 0.1626, 0.3262, 0.9984], ["Ga", 0.3304, 0.6637, 0.0021], ["Ga", 0.3345, 0.1649, 0.999], ["Ga", 0.4954, 0.4985, 0.0001], ["Ga", 0.6643, 0.8328, 0.0029], ["Ga", 0.5005, 0.0, 0.9992], ["Ga", 0.6609, 0.3335, 0.9966], ["Ga", 0.8249, 0.6625, 0.9996], ["Ga", 0.8305, 0.1641, 0.0016], ["N", 0.1586, 0.6608, 0.0129], ["N", 0.3324, 0.9969, 0.0146], ["N", 0.1646, 0.1609, 0.014], ["N", 0.3265, 0.4957, 0.0147], ["N", 0.4959, 0.8323, 0.0147], ["N", 0.4968, 0.3315, 0.014], ["N", 0.6618, 0.6647, 0.0154], ["N", 0.8324, 0.9991, 0.016], ["N", 0.6629, 0.1686, 0.0138], ["N", 0.8276, 0.4975, 0.0131], ["N", 0.9938, 0.8273, 0.0147], ["N", 0.9994, 0.3324, 0.0135], ["Ga", 0.165, 0.6639, 0.0581], ["Ga", 0.3351, 0.0017, 0.0584], ["Ga", 0.1669, 0.1664, 0.0572], ["Ga", 0.3326, 0.4984, 0.0577], ["Ga", 0.4999, 0.8339, 0.0581], ["Ga", 0.5004, 0.3333, 0.0571], ["Ga", 0.6659, 0.6659, 0.0581], ["Ga", 0.8338, 0.0005, 0.0585], ["Ga", 0.6663, 0.1679, 0.0572], ["Ga", 0.8321, 0.4991, 0.0568], ["Ga", 0.9974, 0.8326, 0.0585], ["Ga", 0.0008, 0.3334, 0.0571], ["N", 0.0, 0.5, 0.0719], ["N", 0.1667, 0.8333, 0.0719], ["N", 0.0, 0.0, 0.0719], ["N", 0.1667, 0.3333, 0.0719], ["N", 0.3333, 0.6667, 0.0719], ["N", 0.3333, 0.1667, 0.0719], ["N", 0.5, 0.5, 0.0719], ["N", 0.6667, 0.8333, 0.0719], ["N", 0.5, 0.0, 0.0719], ["N", 0.6667, 0.3333, 0.0719], ["N", 0.8333, 0.6667, 0.0719], ["N", 0.8333, 0.1667, 0.0719], ["Ga", 0.0, 0.5, 0.1153], ["Ga", 0.1667, 0.8333, 0.1153], ["Ga", 0.0, 0.0, 0.1153], ["Ga", 0.1667, 0.3333, 0.1153], ["Ga", 0.3333, 0.6667, 0.1153], ["Ga", 0.3333, 0.1667, 0.1153], ["Ga", 0.5, 0.5, 0.1153], ["Ga", 0.6667, 0.8333, 0.1153], ["Ga", 0.5, 0.0, 0.1153], ["Ga", 0.6667, 0.3333, 0.1153], ["Ga", 0.8333, 0.6667, 0.1153], ["Ga", 0.8333, 0.1667, 0.1153], ["N", 0.1667, 0.6667, 0.1295], ["N", 0.3333, 1.0, 0.1295], ["N", 0.1667, 0.1667, 0.1295], ["N", 0.3333, 0.5, 0.1295], ["N", 0.5, 0.8333, 0.1295], ["N", 0.5, 0.3333, 0.1295], ["N", 0.6667, 0.6667, 0.1295], ["N", 0.8333, 1.0, 0.1295], ["N", 0.6667, 0.1667, 0.1295], ["N", 0.8333, 0.5, 0.1295], ["N", 0.0, 0.8333, 0.1295], ["N", 1.0, 0.3333, 0.1295], ["Ga", 0.1667, 0.6667, 0.1729], ["Ga", 0.3333, 1.0, 0.1729], ["Ga", 0.1667, 0.1667, 0.1729], ["Ga", 0.3333, 0.5, 0.1729], ["Ga", 0.5, 0.8333, 0.1729], ["Ga", 0.5, 0.3333, 0.1729], ["Ga", 0.6667, 0.6667, 0.1729], ["Ga", 0.8333, 1.0, 0.1729], ["Ga", 0.6667, 0.1667, 0.1729], ["Ga", 0.8333, 0.5, 0.1729], ["Ga", 0.0, 0.8333, 0.1729], ["Ga", 1.0, 0.3333, 0.1729], ["N", 0.0, 0.5, 0.1871], ["N", 0.1667, 0.8333, 0.1871], ["N", 0.0, 0.0, 0.1871], ["N", 0.1667, 0.3333, 0.1871], ["N", 0.3333, 0.6667, 0.1871], ["N", 0.3333, 0.1667, 0.1871], ["N", 0.5, 0.5, 0.1871], ["N", 0.6667, 0.8333, 0.1871], ["N", 0.5, 0.0, 0.1871], ["N", 0.6667, 0.3333, 0.1871], ["N", 0.8333, 0.6667, 0.1871], ["N", 0.8333, 0.1667, 0.1871], ["Ga", 0.0, 0.5, 0.2306], ["Ga", 0.1667, 0.8333, 0.2306], ["Ga", 0.0, 0.0, 0.2306], ["Ga", 0.1667, 0.3333, 0.2306], ["Ga", 0.3333, 0.6667, 0.2306], ["Ga", 0.3333, 0.1667, 0.2306], ["Ga", 0.5, 0.5, 0.2306], ["Ga", 0.6667, 0.8333, 0.2306], ["Ga", 0.5, 0.0, 0.2306], ["Ga", 0.6667, 0.3333, 0.2306], ["Ga", 0.8333, 0.6667, 0.2306], ["Ga", 0.8333, 0.1667, 0.2306], ["N", 0.1667, 0.6667, 0.2448], ["N", 0.3333, 1.0, 0.2448], ["N", 0.1667, 0.1667, 0.2448], ["N", 0.3333, 0.5, 0.2448], ["N", 0.5, 0.8333, 0.2448], ["N", 0.5, 0.3333, 0.2448], ["N", 0.6667, 0.6667, 0.2448], ["N", 0.8333, 1.0, 0.2448], ["N", 0.6667, 0.1667, 0.2448], ["N", 0.8333, 0.5, 0.2448], ["N", 0.0, 0.8333, 0.2448], ["N", 1.0, 0.3333, 0.2448], ["H", 0.3333, 1.0, 0.2674], ["H", 0.1667, 0.1667, 0.2674], ["H", 0.3333, 0.5, 0.2674], ["H", 0.5, 0.8333, 0.2674], ["H", 0.6667, 0.6667, 0.2674], ["H", 0.6667, 0.1667, 0.2674], ["H", 0.8333, 0.5, 0.2674], ["H", 0.0, 0.8333, 0.2674], ["H", 1.0, 0.3333, 0.2674], ["Ti", 0.8239, 0.5216, 0.6902], ["N", 0.2579, 0.062, 0.7637], ["O", 0.7621, 0.8206, 0.8172], ["O", 0.2288, 0.774, 0.8159], ["Ti", 0.1417, 0.3272, 0.7359], ["O", 0.1953, 0.1682, 0.8085], ["O", 0.5141, 0.3313, 0.7045], ["O", 0.4999, 0.4013, 0.904], ["O", 0.5145, 0.7786, 0.8586], ["O", 0.672, 0.6954, 0.9129], ["Ti", 0.6281, 0.515, 0.9332], ["Be", 0.0644, 0.6638, 0.6741], ["N", 0.3336, 0.5334, 0.9021], ["N", 0.5013, 0.9967, 0.9564], ["Ti", 0.4853, 0.3991, 0.8633], ["N", 0.3336, 0.1382, 0.9568], ["Be", 0.1633, 0.8537, 0.8286], ["N", 0.0336, 0.4914, 0.6641], ["Ti", 0.4858, 0.7392, 0.6876], ["O", 0.8119, 0.1517, 0.9614], ["O", 0.0551, 0.3253, 0.8249], ["O", 0.0171, 0.8847, 0.7408], ["O", 0.8231, 0.9916, 0.9138], ["Be", 0.3741, 0.8391, 0.7421], ["O", 0.458, 0.3532, 0.815], ["Ti", 0.3234, 0.4921, 0.9428], ["N", 0.6309, 0.3509, 0.8588], ["O", 0.2003, 0.8135, 0.6647], ["O", 0.5168, 0.495, 0.6657], ["O", 0.7946, 0.6742, 0.9593], ["Ti", 0.1964, 0.176, 0.6804], ["O", 0.057, 0.2826, 0.8831], ["Ti", 0.2214, 0.3525, 0.8155], ["O", 0.4788, 0.4328, 0.749], ["Ti", 0.9137, 0.8344, 0.8379], ["Ti", 0.0826, 0.0117, 0.7816], ["O", 0.1639, 0.3311, 0.6644], ["O", 0.517, 0.2424, 0.7701], ["N", 0.361, 0.5952, 0.8104], ["Ti", 0.9514, 0.3291, 0.6909], ["N", 0.3165, 0.6829, 0.7588], ["N", 0.7458, 0.6188, 0.7101], ["N", 0.4461, 0.851, 0.7078], ["Ti", 0.8118, 0.8398, 0.9411], ["O", 0.8098, 0.3485, 0.7078], ["O", 0.829, 0.9593, 0.7103], ["Ti", 0.4967, 0.1616, 0.9357], ["O", 0.2383, 0.8356, 0.921], ["O", 0.4801, 0.6293, 0.719], ["N", 0.8056, 0.1549, 0.6698], ["Ti", 0.8439, 0.8108, 0.7256], ["O", 0.5681, 0.8548, 0.8015], ["Be", 0.192, 0.4938, 0.6755], ["O", 0.6875, 0.8647, 0.9622], ["O", 0.1669, 0.8915, 0.862], ["Ti", 0.2422, 0.9719, 0.8954], ["O", 0.95, 0.4636, 0.9572], ["Ti", 0.5971, 0.1098, 0.7577], ["Ti", 0.8153, 0.4923, 0.8678], ["Ti", 0.3842, 0.1994, 0.7343], ["O", 0.7664, 0.5065, 0.7868], ["O", 0.2946, 0.3554, 0.8565], ["O", 0.7076, 0.0233, 0.7533], ["O", 0.9118, 0.6519, 0.6597], ["Ti", 0.8176, 0.382, 0.9294], ["O", 0.7567, 0.2529, 0.7806], ["Ti", 0.5156, 0.6847, 0.8909], ["N", 0.4383, 0.0905, 0.8292], ["O", 0.7327, 0.7856, 0.7565], ["N", 0.2304, 0.3875, 0.7729], ["N", 0.6676, 0.3515, 0.6623], ["Ti", 0.695, 0.0359, 0.9345], ["O", 0.1492, 0.0809, 0.9058], ["Ti", 0.8712, 0.4242, 0.792], ["Ti", 0.5466, 0.6975, 0.8255], ["Ti", 0.9897, 0.0894, 0.89], ["O", 0.6579, 0.8541, 0.6652], ["O", 0.5688, 0.5989, 0.7903], ["O", 0.3322, 0.6291, 0.6628], ["Ti", 0.3821, 0.8233, 0.9363], ["O", 0.3567, 0.2188, 0.6586], ["O", 0.9551, 0.2191, 0.7255], ["Be", 0.5102, 0.3414, 0.6697], ["N", 0.4896, 0.5116, 0.9586], ["Be", 0.1793, 0.9384, 0.7351], ["O", 0.7486, 0.163, 0.8537], ["O", 0.0058, 0.6256, 0.7079], ["Be", 0.7734, 0.994, 0.6814], ["N", 0.527, 0.1164, 0.7194], ["O", 0.0165, 0.5161, 0.7658], ["O", 0.9065, 0.4026, 0.8887], ["Ti", 0.5516, 0.5135, 0.7092], ["O", 0.3229, 0.6596, 0.9601], ["N", 0.1528, 0.477, 0.7126], ["Ti", 0.7426, 0.9125, 0.7826], ["O", 0.5657, 0.5851, 0.8577], ["O", 0.6893, 0.1811, 0.9158], ["Be", 0.2222, 0.3948, 0.8816], ["Ti", 0.3912, 0.5589, 0.7683], ["O", 0.2293, 0.8271, 0.7302], ["O", 0.9299, 0.0451, 0.7712], ["Ti", 0.165, 0.1341, 0.9461], ["Ti", 0.5655, 0.1556, 0.8599], ["O", 0.5253, 0.8434, 0.9139], ["Ti", 0.6488, 0.1959, 0.6847], ["N", 0.9547, 0.9969, 0.858], ["N", 0.1822, 0.3123, 0.9562], ["N", 0.4334, 0.1016, 0.8948], ["Ti", 0.5819, 0.4446, 0.7836], ["N", 0.2388, 0.2494, 0.7186], ["O", 0.2613, 0.0431, 0.7054], ["N", 0.0498, 0.8773, 0.8089], ["O", 0.443, 0.9497, 0.7697], ["N", 0.9932, 0.975, 0.9584], ["Ti", 0.3542, 0.9411, 0.692], ["Ti", 0.3645, 0.7752, 0.7967], ["Ti", 0.9234, 0.3033, 0.8559], ["O", 0.4942, 0.0393, 0.6619], ["O", 0.7871, 0.5143, 0.9103], ["O", 0.901, 0.4415, 0.834], ["N", 0.646, 0.344, 0.9537], ["Ti", 0.1333, 0.6132, 0.7364], ["Be", 0.8582, 0.0709, 0.7386], ["O", 0.0387, 0.0315, 0.6642], ["Ti", 0.3723, 0.1598, 0.8013], ["O", 0.8671, 0.6671, 0.8568]]}, "structure_after_r2scan": {"lattice_angstrom": [[9.567, 5.524, 0.0], [-9.567, 5.524, 0.0], [0.0, 0.0, 45.055]], "sites_fractional": [["Ga", 0.0031, 0.495, 0.6232], ["Ga", 0.1729, 0.8335, 0.6236], ["Ga", 0.0067, 0.0038, 0.6236], ["Ga", 0.1671, 0.3326, 0.6228], ["Ga", 0.3321, 0.6634, 0.6216], ["Ga", 0.3392, 0.1733, 0.6191], ["Ga", 0.5044, 0.5027, 0.6241], ["Ga", 0.6702, 0.8366, 0.6233], ["Ga", 0.5018, 0.0052, 0.6214], ["Ga", 0.6728, 0.338, 0.6215], ["Ga", 0.8451, 0.6654, 0.6226], ["Ga", 0.8327, 0.1664, 0.6257], ["N", 0.1685, 0.6664, 0.608], ["N", 0.3338, 0.0017, 0.608], ["N", 0.1692, 0.169, 0.6075], ["N", 0.3369, 0.4987, 0.6086], ["N", 0.5008, 0.8344, 0.6094], ["N", 0.5069, 0.3403, 0.607], ["N", 0.6746, 0.67, 0.6106], ["N", 0.837, 0.0017, 0.6099], ["N", 0.6703, 0.1679, 0.6082], ["N", 0.8402, 0.4997, 0.6071], ["N", 0.0072, 0.8374, 0.6093], ["N", 0.9989, 0.327, 0.6084], ["Ga", 0.1663, 0.6663, 0.5651], ["Ga", 0.3327, 0.9995, 0.5648], ["Ga", 0.1662, 0.1672, 0.5648], ["Ga", 0.3337, 0.499, 0.5653], ["Ga", 0.5, 0.8334, 0.5654], ["Ga", 0.5016, 0.3352, 0.5645], ["Ga", 0.6678, 0.6668, 0.566], ["Ga", 0.8343, 0.0012, 0.566], ["Ga", 0.6681, 0.1673, 0.5652], ["Ga", 0.8345, 0.4998, 0.5647], ["Ga", 0.0013, 0.8343, 0.5657], ["Ga", 0.9992, 0.3321, 0.5655], ["N", 0.0, 0.5, 0.5509], ["N", 0.1667, 0.8333, 0.5509], ["N", 0.0, 0.0, 0.5509], ["N", 0.1667, 0.3333, 0.5509], ["N", 0.3333, 0.6667, 0.5509], ["N", 0.3333, 0.1667, 0.5509], ["N", 0.5, 0.5, 0.5509], ["N", 0.6667, 0.8333, 0.5509], ["N", 0.5, 0.0, 0.5509], ["N", 0.6667, 0.3333, 0.5509], ["N", 0.8333, 0.6667, 0.5509], ["N", 0.8333, 0.1667, 0.5509], ["Ga", 0.0, 0.5, 0.5075], ["Ga", 0.1667, 0.8333, 0.5075], ["Ga", 0.0, 0.0, 0.5075], ["Ga", 0.1667, 0.3333, 0.5075], ["Ga", 0.3333, 0.6667, 0.5075], ["Ga", 0.3333, 0.1667, 0.5075], ["Ga", 0.5, 0.5, 0.5075], ["Ga", 0.6667, 0.8333, 0.5075], ["Ga", 0.5, 0.0, 0.5075], ["Ga", 0.6667, 0.3333, 0.5075], ["Ga", 0.8333, 0.6667, 0.5075], ["Ga", 0.8333, 0.1667, 0.5075], ["N", 0.1667, 0.6667, 0.4932], ["N", 0.3333, 1.0, 0.4932], ["N", 0.1667, 0.1667, 0.4932], ["N", 0.3333, 0.5, 0.4932], ["N", 0.5, 0.8333, 0.4932], ["N", 0.5, 0.3333, 0.4932], ["N", 0.6667, 0.6667, 0.4932], ["N", 0.8333, 1.0, 0.4932], ["N", 0.6667, 0.1667, 0.4932], ["N", 0.8333, 0.5, 0.4932], ["N", 0.0, 0.8333, 0.4932], ["N", 1.0, 0.3333, 0.4932], ["Ga", 0.1667, 0.6667, 0.4498], ["Ga", 0.3333, 1.0, 0.4498], ["Ga", 0.1667, 0.1667, 0.4498], ["Ga", 0.3333, 0.5, 0.4498], ["Ga", 0.5, 0.8333, 0.4498], ["Ga", 0.5, 0.3333, 0.4498], ["Ga", 0.6667, 0.6667, 0.4498], ["Ga", 0.8333, 1.0, 0.4498], ["Ga", 0.6667, 0.1667, 0.4498], ["Ga", 0.8333, 0.5, 0.4498], ["Ga", 0.0, 0.8333, 0.4498], ["Ga", 1.0, 0.3333, 0.4498], ["N", 0.0, 0.5, 0.4356], ["N", 0.1667, 0.8333, 0.4356], ["N", 0.0, 0.0, 0.4356], ["N", 0.1667, 0.3333, 0.4356], ["N", 0.3333, 0.6667, 0.4356], ["N", 0.3333, 0.1667, 0.4356], ["N", 0.5, 0.5, 0.4356], ["N", 0.6667, 0.8333, 0.4356], ["N", 0.5, 0.0, 0.4356], ["N", 0.6667, 0.3333, 0.4356], ["N", 0.8333, 0.6667, 0.4356], ["N", 0.8333, 0.1667, 0.4356], ["Ga", 0.0, 0.5, 0.3922], ["Ga", 0.1667, 0.8333, 0.3922], ["Ga", 0.0, 0.0, 0.3922], ["Ga", 0.1667, 0.3333, 0.3922], ["Ga", 0.3333, 0.6667, 0.3922], ["Ga", 0.3333, 0.1667, 0.3922], ["Ga", 0.5, 0.5, 0.3922], ["Ga", 0.6667, 0.8333, 0.3922], ["Ga", 0.5, 0.0, 0.3922], ["Ga", 0.6667, 0.3333, 0.3922], ["Ga", 0.8333, 0.6667, 0.3922], ["Ga", 0.8333, 0.1667, 0.3922], ["N", 0.1667, 0.6667, 0.378], ["N", 0.3333, 1.0, 0.378], ["N", 0.1667, 0.1667, 0.378], ["N", 0.3333, 0.5, 0.378], ["N", 0.5, 0.8333, 0.378], ["N", 0.5, 0.3333, 0.378], ["N", 0.6667, 0.6667, 0.378], ["N", 0.8333, 1.0, 0.378], ["N", 0.6667, 0.1667, 0.378], ["N", 0.8333, 0.5, 0.378], ["N", 0.0, 0.8333, 0.378], ["N", 1.0, 0.3333, 0.378], ["H", 0.3333, 1.0, 0.3553], ["H", 0.1667, 0.1667, 0.3553], ["H", 0.3333, 0.5, 0.3553], ["H", 0.5, 0.8333, 0.3553], ["H", 0.6667, 0.6667, 0.3553], ["H", 0.6667, 0.1667, 0.3553], ["H", 0.8333, 0.5, 0.3553], ["H", 0.0, 0.8333, 0.3553], ["H", 1.0, 0.3333, 0.3553], ["Ga", 0.9896, 0.4931, 0.9973], ["Ga", 0.1626, 0.8334, 0.007], ["Ga", 0.9948, 0.9971, 0.9998], ["Ga", 0.1632, 0.3285, 0.9981], ["Ga", 0.3306, 0.6659, 0.0021], ["Ga", 0.3354, 0.1663, 0.999], ["Ga", 0.4966, 0.5009, 0.9996], ["Ga", 0.6653, 0.8345, 0.0028], ["Ga", 0.5013, 0.0021, 0.9991], ["Ga", 0.6617, 0.3357, 0.9964], ["Ga", 0.8258, 0.6648, 0.9994], ["Ga", 0.8307, 0.166, 0.0012], ["N", 0.1589, 0.6624, 0.0132], ["N", 0.3329, 0.998, 0.0146], ["N", 0.1656, 0.1633, 0.0139], ["N", 0.3275, 0.4981, 0.0145], ["N", 0.4969, 0.8342, 0.0146], ["N", 0.4976, 0.3339, 0.0139], ["N", 0.6628, 0.6667, 0.0153], ["N", 0.833, 0.0013, 0.0158], ["N", 0.6636, 0.1703, 0.0139], ["N", 0.8284, 0.4996, 0.0131], ["N", 0.9942, 0.8292, 0.0147], ["N", 0.9997, 0.3339, 0.0134], ["Ga", 0.1648, 0.664, 0.0579], ["Ga", 0.3353, 0.0019, 0.0582], ["Ga", 0.1669, 0.1668, 0.057], ["Ga", 0.3326, 0.4985, 0.0575], ["Ga", 0.5001, 0.8342, 0.0579], ["Ga", 0.5005, 0.3337, 0.0569], ["Ga", 0.6659, 0.6661, 0.0579], ["Ga", 0.8339, 0.0009, 0.0582], ["Ga", 0.6664, 0.1682, 0.057], ["Ga", 0.832, 0.4993, 0.0566], ["Ga", 0.9972, 0.8327, 0.0583], ["Ga", 0.0007, 0.3336, 0.0569], ["N", 0.0, 0.5, 0.0719], ["N", 0.1667, 0.8333, 0.0719], ["N", 0.0, 0.0, 0.0719], ["N", 0.1667, 0.3333, 0.0719], ["N", 0.3333, 0.6667, 0.0719], ["N", 0.3333, 0.1667, 0.0719], ["N", 0.5, 0.5, 0.0719], ["N", 0.6667, 0.8333, 0.0719], ["N", 0.5, 0.0, 0.0719], ["N", 0.6667, 0.3333, 0.0719], ["N", 0.8333, 0.6667, 0.0719], ["N", 0.8333, 0.1667, 0.0719], ["Ga", 0.0, 0.5, 0.1153], ["Ga", 0.1667, 0.8333, 0.1153], ["Ga", 0.0, 0.0, 0.1153], ["Ga", 0.1667, 0.3333, 0.1153], ["Ga", 0.3333, 0.6667, 0.1153], ["Ga", 0.3333, 0.1667, 0.1153], ["Ga", 0.5, 0.5, 0.1153], ["Ga", 0.6667, 0.8333, 0.1153], ["Ga", 0.5, 0.0, 0.1153], ["Ga", 0.6667, 0.3333, 0.1153], ["Ga", 0.8333, 0.6667, 0.1153], ["Ga", 0.8333, 0.1667, 0.1153], ["N", 0.1667, 0.6667, 0.1295], ["N", 0.3333, 1.0, 0.1295], ["N", 0.1667, 0.1667, 0.1295], ["N", 0.3333, 0.5, 0.1295], ["N", 0.5, 0.8333, 0.1295], ["N", 0.5, 0.3333, 0.1295], ["N", 0.6667, 0.6667, 0.1295], ["N", 0.8333, 1.0, 0.1295], ["N", 0.6667, 0.1667, 0.1295], ["N", 0.8333, 0.5, 0.1295], ["N", 0.0, 0.8333, 0.1295], ["N", 1.0, 0.3333, 0.1295], ["Ga", 0.1667, 0.6667, 0.1729], ["Ga", 0.3333, 1.0, 0.1729], ["Ga", 0.1667, 0.1667, 0.1729], ["Ga", 0.3333, 0.5, 0.1729], ["Ga", 0.5, 0.8333, 0.1729], ["Ga", 0.5, 0.3333, 0.1729], ["Ga", 0.6667, 0.6667, 0.1729], ["Ga", 0.8333, 1.0, 0.1729], ["Ga", 0.6667, 0.1667, 0.1729], ["Ga", 0.8333, 0.5, 0.1729], ["Ga", 0.0, 0.8333, 0.1729], ["Ga", 1.0, 0.3333, 0.1729], ["N", 0.0, 0.5, 0.1871], ["N", 0.1667, 0.8333, 0.1871], ["N", 0.0, 0.0, 0.1871], ["N", 0.1667, 0.3333, 0.1871], ["N", 0.3333, 0.6667, 0.1871], ["N", 0.3333, 0.1667, 0.1871], ["N", 0.5, 0.5, 0.1871], ["N", 0.6667, 0.8333, 0.1871], ["N", 0.5, 0.0, 0.1871], ["N", 0.6667, 0.3333, 0.1871], ["N", 0.8333, 0.6667, 0.1871], ["N", 0.8333, 0.1667, 0.1871], ["Ga", 0.0, 0.5, 0.2306], ["Ga", 0.1667, 0.8333, 0.2306], ["Ga", 0.0, 0.0, 0.2306], ["Ga", 0.1667, 0.3333, 0.2306], ["Ga", 0.3333, 0.6667, 0.2306], ["Ga", 0.3333, 0.1667, 0.2306], ["Ga", 0.5, 0.5, 0.2306], ["Ga", 0.6667, 0.8333, 0.2306], ["Ga", 0.5, 0.0, 0.2306], ["Ga", 0.6667, 0.3333, 0.2306], ["Ga", 0.8333, 0.6667, 0.2306], ["Ga", 0.8333, 0.1667, 0.2306], ["N", 0.1667, 0.6667, 0.2448], ["N", 0.3333, 1.0, 0.2448], ["N", 0.1667, 0.1667, 0.2448], ["N", 0.3333, 0.5, 0.2448], ["N", 0.5, 0.8333, 0.2448], ["N", 0.5, 0.3333, 0.2448], ["N", 0.6667, 0.6667, 0.2448], ["N", 0.8333, 1.0, 0.2448], ["N", 0.6667, 0.1667, 0.2448], ["N", 0.8333, 0.5, 0.2448], ["N", 0.0, 0.8333, 0.2448], ["N", 1.0, 0.3333, 0.2448], ["H", 0.3333, 1.0, 0.2674], ["H", 0.1667, 0.1667, 0.2674], ["H", 0.3333, 0.5, 0.2674], ["H", 0.5, 0.8333, 0.2674], ["H", 0.6667, 0.6667, 0.2674], ["H", 0.6667, 0.1667, 0.2674], ["H", 0.8333, 0.5, 0.2674], ["H", 0.0, 0.8333, 0.2674], ["H", 1.0, 0.3333, 0.2674], ["Ti", 0.8242, 0.5245, 0.6912], ["N", 0.2543, 0.0612, 0.7637], ["O", 0.7604, 0.8315, 0.8174], ["O", 0.2227, 0.7801, 0.814], ["Ti", 0.1409, 0.332, 0.7375], ["O", 0.1903, 0.1583, 0.8091], ["O", 0.5062, 0.3351, 0.7054], ["O", 0.5038, 0.4074, 0.9039], ["O", 0.5191, 0.789, 0.8602], ["O", 0.677, 0.7007, 0.9127], ["Ti", 0.6293, 0.5176, 0.9324], ["Be", 0.0633, 0.6632, 0.6743], ["N", 0.3357, 0.5385, 0.9024], ["N", 0.5023, 0.0014, 0.9565], ["Ti", 0.4869, 0.4054, 0.8626], ["N", 0.3357, 0.1416, 0.957], ["Be", 0.1528, 0.8499, 0.8286], ["N", 0.0356, 0.494, 0.6643], ["Ti", 0.487, 0.7447, 0.6869], ["O", 0.8134, 0.1566, 0.9611], ["O", 0.046, 0.3114, 0.8247], ["O", 0.0145, 0.8824, 0.7414], ["O", 0.8237, 0.9947, 0.914], ["Be", 0.3754, 0.8426, 0.7414], ["O", 0.4515, 0.3503, 0.8153], ["Ti", 0.3245, 0.4984, 0.9432], ["N", 0.6344, 0.3596, 0.8585], ["O", 0.1984, 0.8139, 0.6646], ["O", 0.5181, 0.4974, 0.6657], ["O", 0.7978, 0.6799, 0.9594], ["Ti", 0.1932, 0.1765, 0.681], ["O", 0.0589, 0.2883, 0.8836], ["Ti", 0.212, 0.3338, 0.8163], ["O", 0.4806, 0.4477, 0.75], ["Ti", 0.906, 0.837, 0.8384], ["Ti", 0.0755, 0.0043, 0.7809], ["O", 0.1631, 0.3328, 0.6647], ["O", 0.5115, 0.246, 0.7696], ["N", 0.3629, 0.6135, 0.8113], ["Ti", 0.9515, 0.3285, 0.6907], ["N", 0.3185, 0.6882, 0.7586], ["N", 0.7454, 0.6204, 0.7109], ["N", 0.4461, 0.8561, 0.7072], ["Ti", 0.8123, 0.8425, 0.941], ["O", 0.8099, 0.3484, 0.7071], ["O", 0.8279, 0.9601, 0.7106], ["Ti", 0.4988, 0.1658, 0.9356], ["O", 0.2417, 0.8412, 0.9203], ["O", 0.4829, 0.6377, 0.7174], ["N", 0.8087, 0.1562, 0.6694], ["Ti", 0.8388, 0.8102, 0.727], ["O", 0.5683, 0.8665, 0.8018], ["Be", 0.1922, 0.4974, 0.6758], ["O", 0.6886, 0.8673, 0.9623], ["O", 0.174, 0.8986, 0.8613], ["Ti", 0.2453, 0.9779, 0.8948], ["O", 0.9537, 0.4697, 0.9572], ["Ti", 0.5959, 0.1165, 0.7573], ["Ti", 0.8187, 0.498, 0.868], ["Ti", 0.3766, 0.1981, 0.7345], ["O", 0.7644, 0.5119, 0.7864], ["O", 0.2933, 0.3587, 0.8568], ["O", 0.7079, 0.0302, 0.7529], ["O", 0.909, 0.6518, 0.6602], ["Ti", 0.8203, 0.3857, 0.9294], ["O", 0.7543, 0.2587, 0.7807], ["Ti", 0.5183, 0.6901, 0.8915], ["N", 0.4496, 0.0986, 0.829], ["O", 0.7233, 0.7854, 0.757], ["N", 0.2312, 0.3893, 0.7748], ["N", 0.6627, 0.3503, 0.663], ["Ti", 0.6953, 0.0395, 0.9343], ["O", 0.1522, 0.0869, 0.9059], ["Ti", 0.869, 0.4298, 0.792], ["Ti", 0.5482, 0.7107, 0.8263], ["Ti", 0.9911, 0.0949, 0.8905], ["O", 0.6614, 0.8572, 0.6648], ["O", 0.5668, 0.6014, 0.7936], ["O", 0.3322, 0.6322, 0.6626], ["Ti", 0.3832, 0.828, 0.9365], ["O", 0.3537, 0.2204, 0.659], ["O", 0.956, 0.2212, 0.7251], ["Be", 0.5072, 0.3436, 0.6706], ["N", 0.4912, 0.517, 0.9583], ["Be", 0.1766, 0.9377, 0.7349], ["O", 0.7509, 0.1668, 0.8544], ["O", 0.0055, 0.6258, 0.708], ["Be", 0.7796, 0.9956, 0.681], ["N", 0.5271, 0.1225, 0.7188], ["O", 0.0159, 0.5128, 0.7655], ["O", 0.909, 0.4085, 0.8889], ["Ti", 0.5494, 0.5172, 0.71], ["O", 0.322, 0.664, 0.9604], ["N", 0.1559, 0.4801, 0.7131], ["Ti", 0.7402, 0.9195, 0.7824], ["O", 0.564, 0.5908, 0.8579], ["O", 0.6897, 0.1847, 0.9156], ["Be", 0.2229, 0.3995, 0.8818], ["Ti", 0.3892, 0.5643, 0.7711], ["O", 0.2303, 0.8302, 0.7294], ["O", 0.9293, 0.0465, 0.7703], ["Ti", 0.1685, 0.1386, 0.9459], ["Ti", 0.5716, 0.1637, 0.8602], ["O", 0.5288, 0.8485, 0.9148], ["Ti", 0.648, 0.1959, 0.6846], ["N", 0.9585, 0.0022, 0.8586], ["N", 0.1839, 0.3164, 0.956], ["N", 0.4362, 0.11, 0.8948], ["Ti", 0.5786, 0.4489, 0.7841], ["N", 0.2338, 0.2512, 0.7195], ["O", 0.2571, 0.045, 0.7055], ["N", 0.0386, 0.8725, 0.8091], ["O", 0.4425, 0.9556, 0.7685], ["N", 0.9975, 0.9802, 0.9582], ["Ti", 0.3513, 0.9426, 0.692], ["Ti", 0.3639, 0.7844, 0.7964], ["Ti", 0.925, 0.3074, 0.8557], ["O", 0.4933, 0.0401, 0.6617], ["O", 0.7879, 0.5171, 0.9107], ["O", 0.9032, 0.4459, 0.8339], ["N", 0.6477, 0.3465, 0.9537], ["Ti", 0.1354, 0.6153, 0.7369], ["Be", 0.8575, 0.073, 0.7382], ["O", 0.0348, 0.0345, 0.6641], ["Ti", 0.3725, 0.1593, 0.8016], ["O", 0.8674, 0.6735, 0.8578]]}, "definitions": "The barrier for holes is the channel's valence edge less the insulator's, and that for electrons is the insulator's conduction edge less the channel's. By our own rule, the glass's valence edge passes over one filled level for every 20 anions, which in oxides usually puts it 0.2 to 0.7 eV under the highest, and with nitrogen can put it further. Its conduction edge passes over up to as many empty levels that are spread over fewer than ten atoms.", "run_times": ["r²SCAN and HSE06 on the channel's crystal (4 atoms): 11 s on 16 vCPUs (Intel Xeon).", "melt, quench and vibrations of the glass with PET-MAD, 6 runs (113 atoms): 1,085 to 2,674 s each on 4 vCPUs (AMD EPYC, Intel Xeon).", "r²SCAN relaxation of the glass in the DFT code, 6 runs (113 atoms): 223 to 890 s each on 16 vCPUs (AMD EPYC, Intel Xeon).", "levels of the glass in the DFT code, once with HSE06 and twice with dielectric-dependent PBE0, 6 runs (113 atoms): 370 to 786 s each on 16 vCPUs (AMD EPYC, Intel Xeon).", "melt and quench of the insulator on the channel with PET-MAD, 10 runs (294 atoms): 917 to 1,589 s each on 16 vCPUs (AMD EPYC, Intel Xeon).", "r²SCAN relaxation of the stack in the DFT code, 10 runs (384 atoms): 327 to 1,769 s each on 16 vCPUs (Intel Xeon)."]}